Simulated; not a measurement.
{"formula": "C3H9NO3S", "space_group": "P2_12_12_1", "property": "relaxed structure and formation energy", "method": {"name": "r²SCAN+rVV10", "program": "dft", "known_error": "On molecular and organic crystals with hydrogen in our tests, none with a Hubbard U, it put 14 formation energies 0.1 eV per atom below their measured enthalpies, and made volumes 5% too small, on average. Its competing phases and elements may have used any of our builds. Put on one zero, their energies agreed within 0.13 meV per atom in nine of ten, but about one magnetic run in fifty ended in another state."}, "notes": ["The hull is built from a list of measured and predicted phases of these elements, in the same method. Most of those were relaxed by a learned potential and then loosely by DFT, which in a few left the potential's cell as it was.", "The formation energy leaves out zero-point energy, which matters with so much hydrogen, and in our tests those of compounds rich in N–H bonds lay 0.06 to 0.19 eV per atom below their measured enthalpies.", "The cohesive energy is relative to free atoms, and not to free molecules.", "An organic compound can lie far above the hull and still keep, since its bonds change only over high barriers.", "The groups are judged by their atoms' distances, and leave out bonds to metals.", "A label such as C1 counts that element's sites, in the structure's order.", "The formation energy is relative to graphite, H₂ molecules, O₂ molecules, N₂ molecules and orthorhombic S₈.", "Our list of phases has no other structure of this formula, so none was compared.", "In a crystal of molecules, the gap in r²SCAN+rVV10 was typically 35 to 45% narrower than by G₀W₀ in our tests."], "structure": {"cell": {"a": 5.338, "b": 8.867, "c": 11.828}, "sites": [["C", "4a", 0.1821, 0.1436, 0.0979], ["C", "4a", 0.1889, 0.8678, 0.0609], ["C", "4a", 0.2082, 0.7363, 0.6741], ["H", "4a", -0.0174, 0.13, 0.1132], ["H", "4a", -0.0073, 0.8612, 0.0847], ["H", "4a", 0.0067, 0.7215, 0.6619], ["H", "4a", 0.011, 0.9964, 0.6005], ["H", "4a", 0.2149, 0.0254, 0.7083], ["H", "4a", 0.2035, 0.8896, 0.9706], ["H", "4a", 0.2149, 0.1677, 0.0088], ["H", "4a", 0.2146, 0.2354, 0.585], ["H", "4a", 0.2431, 0.7631, 0.763], ["O", "4a", 0.1206, 0.9219, 0.3323], ["O", "4a", 0.2022, 0.4784, 0.0294], ["O", "4a", 0.2335, 0.4538, 0.728], ["N", "4a", 0.1967, 0.0041, 0.6226], ["S", "4a", 0.1497, 0.4427, 0.148]], "relaxed_in": "r²SCAN+rVV10", "before_relaxation": {"source": "a measured one from the Crystallography Open Database", "space_group": "P2_12_12_1", "cell": {"a": 5.492, "b": 9.061, "c": 11.931}, "sites": [["C", "4a", 0.1876, 0.1429, 0.1005], ["C", "4a", 0.1983, 0.873, 0.0623], ["C", "4a", 0.2037, 0.7375, 0.6732], ["H", "4a", 0.0178, 0.1353, 0.1156], ["H", "4a", 0.033, 0.8609, 0.0838], ["H", "4a", 0.034, 0.7308, 0.6583], ["H", "4a", 0.0443, 0.9948, 0.6067], ["H", "4a", 0.2062, 0.0188, 0.6941], ["H", "4a", 0.2063, 0.892, 0.9839], ["H", "4a", 0.2107, 0.1674, 0.0238], ["H", "4a", 0.2137, 0.2147, 0.5787], ["H", "4a", 0.2272, 0.7627, 0.7499], ["O", "4a", 0.1015, 0.9186, 0.3303], ["O", "4a", 0.2028, 0.4695, 0.029], ["O", "4a", 0.2224, 0.4615, 0.7235], ["N", "4a", 0.1945, 0.0013, 0.6242], ["S", "4a", 0.1589, 0.4369, 0.1468]]}}, "values": {"formation_energy_eV_per_atom": -0.539, "energy_above_hull_meV_per_atom": 128, "cohesive_energy_eV_per_atom": 4.1, "band_gap_eV": 6.37, "gap_is_direct": true, "least_direct_gap_eV": 6.37, "density_g_per_cm3": 1.65, "volume_Å3_per_atom": 8.23, "magnetic_order": "none", "covalent_groups_of_non_metals_per_formula_unit": {"C3H9NO3S": 1}, "dimensions_of_bonding": 0, "is_polar": false, "nearest_neighbours_Å": {"H–N": 1.03, "C–H": 1.09, "O–S": 1.46}, "neighbours": {"C1": "2 H at 1.09 Å (110° apart), 1 N at 1.49 Å and 1 C at 1.51 Å (N–C–C 110°)", "C2": "3 H at 1.09 Å and 1 N at 1.48 Å", "C3": "2 H at 1.09 Å (109° apart), 1 C at 1.51 Å and 1 S at 1.79 Å (C–C–S 111°)", "H1, H2, H3, H6, H7, H8 and H9": "1 C at 1.09 Å", "H4 and H5": "1 N at 1.03 to 1.04 Å, facing 1 O at 1.77 to 1.92 Å (N–H···O 141 to 155°)", "O1, O2 and O3": "1 S at 1.46 to 1.47 Å", "N": "2 H at 1.03 and 1.04 Å (111° apart) and 2 C at 1.48 and 1.49 Å (C–N–C 114°)", "S": "3 O (2 at 1.46 and 1 at 1.47 Å) and 1 C at 1.79 Å"}, "lowest_mixture_of_other_formulas": [{"formula": "H2O", "space_group": "R-3", "share_of_atoms": 0.412, "formation_energy_eV_per_atom": -1.067, "structure_is_from": "the Materials Project"}, {"formula": "(NH4)2CO3·H2O", "space_group": "Pnma", "share_of_atoms": 0.167, "formation_energy_eV_per_atom": -0.855, "structure_is_from": "OQMD"}, {"formula": "C", "share_of_atoms": 0.167}, {"formula": "(NH4)2S5", "space_group": "P2_1/c", "share_of_atoms": 0.147, "formation_energy_eV_per_atom": -0.3, "structure_is_from": "the Materials Project"}, {"formula": "(NH4)2S", "space_group": "Fm-3m", "share_of_atoms": 0.108, "formation_energy_eV_per_atom": -0.377, "structure_is_from": "OQMD"}], "energy_above_that_mixture_meV_per_atom": 128}, "measured": ["Measured at 295 K: a = 5.492 Å, b = 9.061 Å and c = 11.931 Å (Kalaitzis et al., Acta Crystallographica E, 2003; COD 2202190). The relaxed volume is 5.7% smaller. In the measured cell, the relaxed fractional coordinates put every atom but H within 0.12 Å of its measured place, and every H within 0.23 Å. A measured place of H is often rough, above all where it was found with X-rays, which hardly see H and put it too near the atom that it is bonded to.", "Measured: volume 8.73 Å³/atom (295 K, diffraction)."], "notes_on_the_results": {"notes": ["DFT reaches this structure both by itself and after a learned potential has taken the relaxation's first steps. No distortion of lower symmetry was looked for, except any that an order of spins or orbitals brings, so the crystal may be unstable against one.", "Its volume ends 6% smaller than in the measured structure from which it began. The calculation leaves out thermal and zero-point expansion.", "The strongest bonds, judged by their lengths, form separate C₃H₉O₃NS groups, and the shortest contact between those is H–O at 1.77 Å. Between atoms other than H it is O–N at 2.74 Å.", "The relaxed crystal is itself among the listed phases, and the Materials Project or the COD lists a sample in its space group.", "No moments survive from a start with parallel spins.", "The band gap is direct, at a point near k = (0, 0.25, 0). The valence bands are as high at Γ, to within 0.01 eV. Here k is in the reciprocal axes of the conventional cell."]}, "run_times": {"relaxation_and_ground_state": ["The learned potential PET-MAD, first guess at the structure, which DFT may not use (68 atoms): 38 s on 4 vCPUs (Intel Xeon).", "r²SCAN+rVV10 single point, 2 runs (68 atoms, 24 k-points, spin-polarised): 23 to 25 s each on 16 vCPUs.", "r²SCAN+rVV10 relaxation, 3 runs (68 atoms): from 15 s (12 k-points, 6 steps) to 45 s (24 k-points, 12 steps) on 16 vCPUs, summing to 83 s.", "r²SCAN+rVV10 relaxation (68 atoms, 90 k-points, 2 steps): 4 s on one H100 GPU.", "r²SCAN+rVV10 single point with band energies, 2 runs (68 atoms, 24 k-points): 21 s (bands at 19 k-points) and 31 s (bands at 43 k-points) on 16 vCPUs (AMD EPYC).", "Together these used 51 vCPU-minutes and 4 s of an H100."]}}